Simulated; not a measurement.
{"property": "capture of carriers at a defect's level", "host": "α-Al₂O₃", "formula": "Al2O3", "space_group": "R-3c", "defect": "an interstitial Mo", "symbol": "Mo_i", "level": "(+2/+1)", "series": ["Capture at the levels of Mo_i in α-Al₂O₃", "Capture at the (+2/+1) level of Mo_i in α-Al₂O₃, alone and with a neighbouring defect", "Capture at the (+2/+1) level of interstitials in α-Al₂O₃", "Capture at the (+2/+1) level of interstitial Mo, in several hosts"], "method": "Every value is calculated by DFT, and not measured, in our plane-wave PAW DFT code. Each is under its method's name: the screened hybrid HSE06; DD-r²SCAN, which is r²SCAN with a share of 1/ε∞ = 0.322 of unscreened exact exchange; the middle-range hybrid HISS; or plain r²SCAN, whose gap is too narrow. The cell has 190 sites, on r²SCAN's lattice, with one mean-value k-point and smooth cutoffs centred on 510 eV (HSE06 and HISS) and 540 eV (DD-r²SCAN and r²SCAN). Each charge's start came from a search of many sites, shapes and spins in r²SCAN and HSE06. HSE06 relaxed those starts. To find two states that a downhill path joins, one charge's structure is then given the other charge and relaxed. Each method relaxed both states at those spins, and followed each along the line through the minima, with closed shells kept unpolarised. Lower electronic states were searched for at both minima's structures, and not at the other points. The points take a looser SCF tolerance than the default, which moved a test's energy by under 0.2 meV. Where the carrier leaves its orbital on the defect, the difference of the two curves is extended as a straight line. Levels have Kumagai and Oba's correction (Phys. Rev. B 89, 195205), and count from that method's own band edges. The ions beyond the cell are added, as a second vibration that a point charge displaces, to the relaxation energies, Huang–Rhys factors, light, barriers and cross-sections. Cross-sections follow Alkauskas, Yan and Van de Walle (Phys. Rev. B 90, 075202), on each method's anharmonic curves. All take HSE06's electron–phonon coupling with the bands within 26 meV of the edge, uncorrected for the cell's charge, and a point charge's Sommerfeld factor at HSE06's harmonic mean mass. That analysis is by our own code. There is no spin–orbit coupling, dispersion term, vibrational entropy or narrowing of the gap by vibrations.", "lab_check": {"result": "This kind missed most of the marks that were set before it was compared with measurements. Only its levels passed. The figures are HSE06's, mostly for Si, Ge and GaN, and no gate oxide or silicon nitride was checked.", "levels": "Passed in HSE06 and DD-r²SCAN, and missed in the other two. 55 of 57 were found, and missed by 0.13 eV on average (10% of the gap), and by up to 0.67. DD-r²SCAN's missed by 0.13, HISS's by 0.18 and r²SCAN's by 0.28. Differences within a host missed by 0.14 eV, which is 90% of their mean size, though those over 0.2 eV had the right sign in 93% of pairs. The only three in oxides (Ga₂O₃ and ZnO) were all about 0.4 eV too shallow (34 to 71% of their depth). HSE06's gaps of GaN and AlN are 8% too narrow, and the other hybrids' 5 to 16% too wide. Oxides' gaps may be further off.", "relaxation_energies": "Missed. 20 were too large by 0.17 eV on average (53% of the measured mean), as an offset and not a factor, and the other hybrids' were larger still. In GaN about 0.07 eV of that comes from how the measured ones are defined. Changes within a host were good to 28%, and those over 0.1 eV had the right sign in 96% of pairs. Ten phonon energies were 37% too low, largely as they leave out the ions beyond the cell.", "light": "Missed. All 16 energies were too low, by 0.45 eV on average (17%; DD-r²SCAN's missed by 12% and HISS's by 11%) and by up to 1.3 in ZnO, though changes over 0.2 eV within a host all had the right sign. Ten widths in GaN were within 11% on average, but their order was unreliable.", "cross_sections": "Missed badly. 30 of 44 got a value. The 16 that release under three times their relaxation energy were off by a median factor of 10, and by up to 10⁵. The other 14 were off by a median factor of about 6,000, and by up to 10¹⁰ or more, nearly all too low, as were all 7 at attractive centres.", "barriers": "Missed. The cross-sections' own had a value for only 11, which missed by 0.02 eV on average, or as much as their size. Of the 16 classical barriers on the curves, 8 were under 0.1 eV, and the rest were 0.12 to 2.3 eV. So a high barrier or a small cross-section here doesn't show that the real capture is slow."}, "known_error": "A random sample, of 69 levels of 25 defects, was repeated in HSE06 in a cell about twice as large, at one k-point. In gaps over 2 eV the levels moved by 0.3% of the gap on average, the relaxation energies by 1.5% of their mean and the barriers by 5% of theirs. In narrower gaps those were 1.3%, 7% and 27%, the last mostly in a few cases. Cross-sections typically moved under twofold, but at worst by over 10⁵ (in Ge). By the later, fuller set of those repeats, about one in nine distances between the minima, and one in seven Huang–Rhys factors, moved by 10% or more. Searching 26 crossings in all coordinates changed their barriers by about 20% of their mean, and lowered 5 by over 0.1 eV. In a small cell, VASP's HSE06 repeated 172 sums of the two relaxation energies to 0.3% of their mean in the wider gaps, and to 0.5% in the narrower. In one more it ended in another electronic state, and was 55% higher. A barrier that rests on an extended curve is rough. Searching 47 defects again, with three times the random moves, found a state that was over 0.1 eV lower at 5 of their 154 stable charges (3%), all in oxides.", "definitions": "Q is the mass-weighted distance along the straight line from the higher charge's minimum (x = 0) to the lower's (x = 1). A charge's relaxation energy is its energy at the other's structure above its own minimum. Its phonon energy is from the cell's curvature along Q about that minimum, and its Huang–Rhys factor counts the phonons in its relaxation. A barrier on the curves is the least classical energy at which the two states meet, with the carrier at its band's edge. Tunnelling or a crossing off the line can make a real activation energy far lower, and a repulsive centre's field adds to it. Marcus's is (released − λ)²/4λ, for the mean relaxation energy λ, where the two are within twofold. A capture is inverted if it releases more than the final charge's relaxation energy. Light's energies are vertical ones, between the level and that band's edge. They're given where they lie in the gap and both charges keep the carrier on the defect, and don't show that it glows. A width is at half height, for a Gaussian. It takes one vibration along the line for all those in the cell, and so is narrower than they would give wherever soft and stiff ones both take part. A cross-section is for direct capture by many phonons alone, into one final structure, and is the coefficient over √(3kT/m), with the density-of-states mass. It leaves out capture through excited or hydrogen-like states, other vibrations, Auger capture and light, so a real one can be far larger. The carrier is taken to be in its band, though many oxides trap holes by themselves. A host's atom between the sites, with an empty site beside it, has sometimes just swung aside by about 1 Å, with its bonds whole. A small v is a vacancy.", "band_gap_eV": {"HSE06": 8.11, "DD-r²SCAN": 10.15, "HISS": 9.45, "r²SCAN": 7.15}, "level_above_valence_band_eV": {"HSE06": 5.09, "DD-r²SCAN": 6.33, "HISS": 5.85, "r²SCAN": 4.38}, "distance_between_the_minima_u½Å": {"HSE06": 0.97, "DD-r²SCAN": 1.0, "HISS": 0.99, "r²SCAN": 0.97}, "longest_move_of_an_atom_Å": {"HSE06": 0.07, "DD-r²SCAN": 0.07, "HISS": 0.07, "r²SCAN": 0.07}, "part_of_each_relaxation_energy_from_ions_beyond_the_cell_eV": 0.39, "states": [{"charge": 2, "net_spin_μB": 2, "structure_in_HSE06": "One Mo lies between the sites, with 6 O at 2.07 Å and 2 Al at 2.30 Å.", "relaxation_energy_eV": {"HSE06": 1.12, "DD-r²SCAN": 1.17, "HISS": 1.17, "r²SCAN": 1.1}, "phonon_energy_meV": {"HSE06": 80, "DD-r²SCAN": 81, "HISS": 82, "r²SCAN": 79}, "Huang_Rhys_factor": {"HSE06": 13.0, "DD-r²SCAN": 13.0, "HISS": 13.0, "r²SCAN": 13.0}}, {"charge": 1, "net_spin_μB": 1, "structure_in_HSE06": "One Mo lies between the sites, with 6 O at 2.12 to 2.14 Å and 2 Al at 2.26 Å.", "relaxation_energy_eV": {"HSE06": 1.11, "DD-r²SCAN": 1.17, "HISS": 1.17, "r²SCAN": 1.09}, "phonon_energy_meV": {"HSE06": 80, "DD-r²SCAN": 81, "HISS": 82, "r²SCAN": 78}, "Huang_Rhys_factor": {"HSE06": 13.0, "DD-r²SCAN": 13.0, "HISS": 13.0, "r²SCAN": 13.0}}], "electron_capture": {"reaction": "Mo_i(+2) + e⁻ → Mo_i(+1)", "centre": "attractive", "energy_released_eV": {"HSE06": 3.02, "DD-r²SCAN": 3.82, "HISS": 3.6, "r²SCAN": 2.77}, "barrier_rests_on_an_extended_curve_in": "HSE06, DD-r²SCAN, HISS and r²SCAN", "Marcus's_barrier_eV": {"HSE06": 0.81, "DD-r²SCAN": 1.5, "HISS": 1.26, "r²SCAN": 0.64}, "emitted_light_eV": {"HSE06": 1.91, "DD-r²SCAN": 2.66, "HISS": 2.43, "r²SCAN": 1.68}, "its_width_at_0_K_eV": {"HSE06": 0.74, "DD-r²SCAN": 0.76, "HISS": 0.76, "r²SCAN": 0.73}, "absorbed_light_that_frees_the_carrier_eV": {"HSE06": 4.14, "DD-r²SCAN": 5.0, "HISS": 4.77, "r²SCAN": 3.87}, "doubts_on_the_cross_section": "An attractive centre often captures much faster through its hydrogen-like states.", "direct_multiphonon_cross_section_at_300_K_cm²": {"HSE06": 3.6e-20, "DD-r²SCAN": 1.3e-23, "HISS": 2.2e-22, "r²SCAN": 3.3e-19}, "its_range_among_the_hybrids_in_decades": 3.4, "in_HSE06": {"coupling_eV_per_u½Å": 0.012, "coupling_taken_at": "Mo_i(+1)", "Sommerfeld_factor_at_300_K": 20.0, "coefficient_at_300_K_cm³_per_s": 6.8e-13, "cross_section_cm²": {"150 K": 4.8e-20, "450 K": 5.8e-20}, "its_activation_energy_near_300_K_eV": 0.01}}, "hole_capture": {"reaction": "Mo_i(+1) + h⁺ → Mo_i(+2)", "centre": "repulsive", "energy_released_eV": {"HSE06": 5.09, "DD-r²SCAN": 6.33, "HISS": 5.85, "r²SCAN": 4.38}, "barrier_on_the_curves_eV": {"HSE06": "over 2.5", "DD-r²SCAN": "over 2.5", "HISS": "over 2.5", "r²SCAN": "over 2.5"}, "Marcus's_barrier_eV": {"HSE06": "over 2.5", "DD-r²SCAN": "over 2.5", "HISS": "over 2.5", "r²SCAN": 2.46}, "emitted_light_eV": {"HSE06": 3.97, "DD-r²SCAN": 5.15, "HISS": 4.67, "r²SCAN": 3.28}, "its_width_at_0_K_eV": {"HSE06": 0.75, "DD-r²SCAN": 0.76, "HISS": 0.77, "r²SCAN": 0.74}, "absorbed_light_that_frees_the_carrier_eV": {"HSE06": 6.21, "DD-r²SCAN": 7.49, "HISS": 7.02, "r²SCAN": 5.47}, "doubts_on_the_cross_section": "In HSE06 the capture releases over three times its relaxation energy, where one vibration gives far too little, and other routes usually take over. The coupling along the line is very weak, as it is where symmetry forbids it, so other vibrations, or a band just past the edge, may carry the capture. The coupling is that of one of several orbitals of nearly the same energy, so the carrier's own may differ.", "direct_multiphonon_cross_section_at_300_K_cm²": {"HSE06": "under 1e-24", "DD-r²SCAN": "under 1e-24", "HISS": "under 1e-24", "r²SCAN": "under 1e-24"}, "in_HSE06": {"coupling_eV_per_u½Å": 0.0, "coupling_taken_at": "Mo_i(+2)", "Sommerfeld_factor_at_300_K": 0.0013}}, "agreement_between_methods": {"the_level_lies": {"in the gap's upper half": "HSE06, DD-r²SCAN, HISS and r²SCAN"}, "the_lower_barrier_on_the_curves_is": {"the electron's": "HSE06, DD-r²SCAN, HISS and r²SCAN"}, "the_electron's_capture_is": {"inverted": "HSE06, DD-r²SCAN, HISS and r²SCAN"}, "the_hole's_capture_is": {"inverted": "HSE06, DD-r²SCAN, HISS and r²SCAN"}, "range_of_λ_among_the_hybrids_as_percent_of_its_mean": 5}, "atoms_in_HSE06": {"orbital_that_takes_the_carrier": "By Löwdin's projections at x = 0.5 and one k-point, which can make like atoms differ, it has 85% on Mo1 (mostly d), and 0% on the half of the atoms that is furthest from the defect.", "bonds_and_near_distances_that_change_most_Å_from_+2_to_+1": ["O1–Mo1 2.073 → 2.142", "O2–Mo1 2.073 → 2.142", "O3–Al5 1.996 → 1.932", "O4–Al3 1.996 → 1.932", "O1–Al6 1.996 → 1.934", "O2–Al4 1.996 → 1.934"], "columns": "atom | place at x = 0, in Å from the defect's middle | move to x = 1, in Å | moments at x = 0 and 1, in μB | Bader charges likewise", "nearest_atoms": ["Mo1 | 0.00 0.00 0.00 | 0.00 0.00 0.00 | 1.49 0.73 | 1.13 0.56", "O1 | -0.94 1.49 1.10 | -0.05 0.04 0.04 | 0.05 0.01 | -1.63 -1.67", "O2 | 0.94 -1.49 -1.10 | 0.05 -0.04 -0.04 | 0.05 0.01 | -1.63 -1.67", "O3 | -0.82 -1.56 1.10 | -0.01 -0.05 0.02 | 0.05 0.03 | -1.63 -1.66", "O4 | 0.82 1.56 -1.10 | 0.01 0.05 -0.02 | 0.05 0.03 | -1.63 -1.66", "O5 | 1.76 0.07 1.10 | 0.05 0.01 0.01 | 0.05 0.03 | -1.63 -1.66", "O6 | -1.76 -0.07 -1.10 | -0.05 -0.01 -0.01 | 0.05 0.03 | -1.63 -1.66", "Al1 | 0.00 0.00 -2.30 | 0.03 -0.03 0.04 | 0.02 0.01 | 2.54 2.53", "Al2 | 0.00 0.00 2.30 | -0.03 0.03 -0.04 | 0.02 0.01 | 2.54 2.53", "Al3 | 0.00 2.80 -2.43 | 0.01 -0.01 0.02 | 0.00 0.00 | 2.59 2.59", "Al4 | 2.43 -1.40 -2.43 | 0.00 -0.01 0.01 | 0.00 0.00 | 2.59 2.59", "Al5 | 0.00 -2.80 2.43 | -0.01 0.01 -0.02 | 0.00 0.00 | 2.59 2.59", "Al6 | -2.43 1.40 2.43 | 0.00 0.01 -0.01 | 0.00 0.00 | 2.59 2.59"]}, "curves_in_HSE06": {"columns": "x | Q in u½Å | the cell's energy in eV above its own minimum, of Mo_i(+2) | of Mo_i(+1). Brackets mark a point that the curve leaves out, as one charge's electrons are changing their state there or before it, and a dash one that wasn't obtained.", "points": ["-1.87 | -1.82 | 2.602 | –", "-1.38 | -1.34 | 1.402 | –", "-0.90 | -0.88 | 0.602 | (2.540)", "-0.44 | -0.43 | 0.141 | 1.485", "0.00 | 0.00 | 0.000 | 0.717", "0.25 | 0.24 | 0.046 | 0.404", "0.50 | 0.49 | 0.182 | 0.179", "0.75 | 0.73 | 0.409 | 0.045", "1.00 | 0.97 | 0.725 | 0.000", "1.44 | 1.40 | 1.499 | 0.140", "1.91 | 1.86 | 2.630 | 0.600", "2.40 | 2.33 | 4.101 | 1.400", "2.90 | 2.83 | 5.988 | 2.599"]}, "host_crystal": {"primitive_cell_Å": ["-4.7596 0.0000 0.0000", "2.3798 -4.1219 0.0000", "-2.3798 1.3740 4.3321"], "supercell_matrix": [[-2, -3, -1], [0, 2, -1], [3, 0, -1]], "nearest_image_Å": 12.7, "means_over_directions_in_r²SCAN": {"optical_permittivity": 3.1, "static_permittivity": 10.1, "mean_longitudinal_optical_phonon_meV": 108}, "masses_of_one_band_and_valley_in_HSE06": {"electron": {"density_of_states": 0.38, "harmonic_mean": 0.38}, "hole": {"density_of_states": 2.1, "harmonic_mean": 0.9}}}, "run_times": ["HSE06 relaxation and search for lower electronic states in our DFT code, 3 runs (191 atoms): 21 to 53 s each on one H100.", "HSE06 in our DFT code: both charges' relaxations, the points of both curves, and the searches for lower electronic states (191 atoms): 227 s on one H100.", "HSE06 relaxation of the perfect supercell, and band edges in the primitive cell, in our DFT code (190 atoms): 22 s on one H200.", "HSE06 electron–phonon couplings with the band edges in our DFT code (191 atoms): 143 s on one H100.", "DD-r²SCAN in our DFT code: both charges' relaxations, the points of both curves, and the searches for lower electronic states (191 atoms): 392 s on one H100.", "DD-r²SCAN relaxation of the perfect supercell, and band edges in the primitive cell, in our DFT code (190 atoms): 14 s on one H200.", "HISS in our DFT code: both charges' relaxations, the points of both curves, and the searches for lower electronic states (191 atoms): 331 s on one H100.", "HISS relaxation of the perfect supercell, and band edges in the primitive cell, in our DFT code (190 atoms): 28 s on one H200.", "r²SCAN in our DFT code: both charges' relaxations, the points of both curves, and the searches for lower electronic states (191 atoms): 961 s on 32 vCPUs (AMD EPYC 9755).", "r²SCAN relaxation of the perfect supercell, and band edges in the primitive cell, in our DFT code (190 atoms): 12 s on 32 vCPUs (AMD EPYC)."]}